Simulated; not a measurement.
{"formula": "EuTiO3", "space_group": "Pm-3m", "property": "relaxed structure and ground state", "method": {"name": "vdW-DF2", "program": "VASP 6.6.1", "in_general": "The crystal is relaxed with density functional theory in VASP, a plane-wave PAW code, using vdW-DF2, a nonlocal van der Waals functional, with spin. DFT starts from a learned potential's guess (PET-MAD or PET-OMat) where that lies near the starting structure, and from the starting structure too where the guess goes far. A few collinear magnetic orders are tried wherever a moment survives, and the relaxation keeps the starting symmetry unless such an order lowers it. All this is at 0 K, for perfectly ordered crystals, without zero-point energy, spin–orbit coupling or a Hubbard U. VASP gives the energies, forces and stresses, and our own optimiser moves the atoms and the cell, with the stress corrected for the finite cutoff.", "caveats": ["The ground state's runs didn't search the filling of the open d or f shell, so a state of lower energy, perhaps with a gap, may have been missed."]}, "caution": "Some of these results are doubtful; see the notes after them.", "values": {"volume_Å3_per_atom": 12.68, "density_g_per_cm3": 6.49, "formation_energy_eV_per_atom": -3.463, "band_gap_eV": 0.0, "magnetic_order": "antiferromagnetic", "net_spin_moment_μB_per_formula_unit": 0.0, "largest_atomic_spin_moment_μB": 6.64}, "structure": {"cell": {"a": 3.988}, "sites": [["Eu", "1a", 0, 0, 0], ["Ti", "1b", 0.5, 0.5, 0.5], ["O", "3c", 0, 0.5, 0.5]], "relaxed_in": "vdW-DF2", "starting_structure": "a measured one from the Crystallography Open Database", "before_relaxation": {"space_group": "Pm-3m", "cell": {"a": 3.905}, "sites": [["Eu", "1a", 0, 0, 0], ["Ti", "1b", 0.5, 0.5, 0.5], ["O", "3c", 0, 0.5, 0.5]]}}, "measured": ["Measured at an unlisted temperature: a = 3.905 Å (Brous et al., Acta Crystallographica 6, 67, 1953; COD 2310755). The relaxed volume is 6.5% larger."], "notes_on_the_results": {"notes": ["Relaxed EuTiO₃: space group Pm-3m, 5 atoms in the primitive cell, 12.68 Å³ per atom, 6.49 g/cm³", "Neighbours: Eu has 12 O at 2.82 Å [EuO₁₂ cuboctahedron]. Ti has 6 O at 1.99 Å [TiO₆ octahedron]. O has 2 Ti at 1.99 Å (180° apart) and 4 Eu at 2.82 Å. The shortest Eu–Ti distance is 3.45 Å, Eu–Eu 3.99 Å and Ti–Ti 3.99 Å.", "Formation energy: −3.463 eV per atom, from bcc Eu (space group Im-3m, antiferromagnetic in vdW-DF2), hcp Ti (space group P6_3/mmc) and O₂ molecules.", "Magnetism: undecided, since the lowest states are too close to rank with confidence. One has a net moment of 6.9 μB per formula unit, and the results here are for another, which is antiferromagnetic, with no net moment. Spins are opposed in all of the Eu–Eu pairs at 3.99 Å and in none at 5.64 Å. The spins form alternating (111) layers, 2.3 Å apart. The pairs that O bridges at over 140° are Eu–O–Eu at 5.64 Å (180°), all parallel. The moments within atomic spheres, whose radii are about 0.4 of each atom's shortest bond and so grow with it, are Eu ±6.64 μB.", "This is the lowest state found from 16 collinear starts. On the structure relaxed from parallel spins, rougher runs with fewer k-points give the states these energies in meV per Eu, by the share of Eu–Eu pairs that are opposed: this order (all at 3.99 Å and none at 5.64 Å), −6.3; parallel, 0; 2/3 at 3.99 Å and 2/3 at 5.64 Å, +3.4; 1/3 at 3.99 Å and 2/3 at 5.64 Å, +4.4. With the full k-points, and relaxed only where that promised a gain, this state lies 5.9 meV per Eu below parallel spins. This order promised next to none, so its structure is the one to which the parallel start relaxed.", "Band gap (vdW-DF2): none, as the valence and conduction bands overlap, by at least 0.03 eV. The density of states at the Fermi level, averaged over about 0.1 eV, is 0.61 per eV per atom. But vdW-DF2 puts europium's filled 4f states too high, which often closes a gap. The electrons here nearly fill whole bands, so the real crystal may well be a semiconductor."], "on_the_method": {"caveats": ["The density of states at the Fermi level, averaged over about 0.1 eV, is 0.61 per eV per atom. But vdW-DF2 puts europium's filled 4f states too high, which often closes a gap."]}}, "run_times": {"this_calculation": ["VASP, vdW-DF2 single point, 22 runs (spin-polarised): from 21 s (5 atoms, 128 k-points, light settings) to 2.9 min (10 atoms, 4×4×4 k-mesh, light settings) on 16 vCPUs, summing to 23 min.", "VASP, vdW-DF2 single point, 3 runs (20 atoms, 64 k-points, spin-polarised, light settings): 2.4 to 3.6 min each on 32 vCPUs, summing to 8.8 min.", "The learned potential PET-OMat, finite-difference Hessian to precondition DFT's relaxation (5 atoms): 9 s on 4 vCPUs (Intel Xeon).", "VASP, vdW-DF2 relaxation (5 atoms, 500 k-points, spin-polarised, 4 steps): 2.0 min on 16 vCPUs (Intel Xeon).", "VASP, vdW-DF2 single point with band energies (10 atoms, 7×7×7 k-mesh, bands at 45 k-points, spin-polarised): 4.7 min on 16 vCPUs (AMD EPYC).", "Together these used 13 vCPU-hours."]}}